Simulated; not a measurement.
{"formula": "TiAu", "space_group": "P4/nmm", "property": "relaxed structure and ground state", "method": {"name": "r²SCAN+D4", "program": "dft", "in_general": "The crystal is relaxed with density functional theory in a plane-wave PAW code, using r²SCAN+D4, with spin. That is r²SCAN, a meta-GGA functional, with the D4 correction for dispersion forces. DFT starts from a learned potential's guess (PET-MAD or PET-OMat) where that lies near the starting structure, and from the starting structure too where the guess goes far. A few collinear magnetic orders are tried wherever a moment survives, and the relaxation keeps the starting symmetry unless such an order lowers it. All this is at 0 K, for perfectly ordered crystals, without zero-point energy, spin–orbit coupling or a Hubbard U. D4 adds an attraction between pairs of atoms, whose strength goes by their elements, their numbers of neighbours and their estimated charges, and a term for triples. For many elements the pairs' strength can change abruptly with the number of neighbours, which put steps of up to 40 meV per atom in the energies of their measured crystals as we scaled the cells. Such steps turned up with Be, Na, Mg, K, Ca, Cr, Mn, Fe, Co, Ni, Rb, Sr, Tc, Ru, Pd, In, Sn, Cs, Ba, Eu, Re, Os, Tl and Pb, though seldom with some of them. Smaller ones, of up to about 7 meV per atom, also turned up with some of the other elements, most often Mo and W."}, "structure": {"origin_choice": 2, "cell": {"a": 3.318, "c": 6.067}, "sites": [["Ti", "2c", 0.25, 0.25, 0.1359], ["Au", "2c", 0.25, 0.25, 0.6395]], "relaxed_in": "r²SCAN+D4", "starting_structure": "a calculated one from the Materials Project", "before_relaxation": {"space_group": "P4/nmm", "origin_choice": 2, "cell": {"a": 3.322, "c": 6.103}, "sites": [["Ti", "2c", 0.25, 0.25, 0.1355], ["Au", "2c", 0.25, 0.25, 0.6397]]}}, "values": {"volume_Å3_per_atom": 16.7, "density_g_per_cm3": 12.17, "formation_energy_eV_per_atom": -0.469, "band_gap_eV": 0.0, "magnetic_order": "none"}, "notes_on_the_results": {"notes": ["Relaxed TiAu: space group P4/nmm, 4 atoms in the primitive cell, 16.70 Å³ per atom, 12.17 g/cm³", "Neighbours: Ti has 6 Au (4 at 2.71, 1 at 3.01 and 1 at 3.06 Å) and 8 Ti (4 at 2.87 and 4 at 3.32 Å). Au has 6 Ti (4 at 2.71, 1 at 3.01 and 1 at 3.06 Å) and 4 Au at 2.89 Å.", "Formation energy: −0.469 eV per atom, from ω-Ti (space group P6/mmm; r²SCAN+D4 puts this form 18 meV per atom lower than hcp Ti) and fcc Au (space group Fm-3m).", "Magnetism: no moments. No lower state came from starting with parallel spins.", "Band gap (r²SCAN+D4): none, so it is a metal. The density of states at the Fermi level, averaged over about 0.1 eV, is 0.50 per eV per atom."]}, "run_times": {"this_calculation": ["r²SCAN+D4 single point, 4 runs (4 atoms): from 5 s (128 k-points, spin-polarised) to 14 s (486 k-points, spin-polarised, light settings) on 4 vCPUs, summing to 41 s.", "r²SCAN+D4 relaxation (4 atoms, 512 k-points, 6 steps): 8 s on 4 vCPUs (AMD EPYC).", "r²SCAN+D4 relaxation (4 atoms, 3,150 k-points, 6 steps): 8 s on 16 vCPUs (AMD EPYC).", "r²SCAN+D4 single point with band energies (4 atoms, 648 k-points, bands at 288 k-points): 16 s on 4 vCPUs (Intel Xeon).", "Together these used 6.5 vCPU-minutes."]}}